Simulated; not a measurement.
{"formula": "Gd2Mn3Sb4S12", "space_group": "P-1", "property": "effective masses", "method": {"name": "r²SCAN without spin–orbit coupling or phonons, as the bare bands' conductivity masses, averaged over each edge's carriers at 300 K", "program": "The DFT code and BoltzTraP2 26.3.1", "known_error": "We have no test on magnets, whose masses depend strongly on the functional."}, "notes": ["A carrier's mass is the harmonic mean over directions.", "The distance to the next band is the least at one k-point, among the states within 0.1 eV of the edge.", "Spin–orbit coupling on its heavy atoms can change the masses markedly.", "The moments are held in their order, which a real crystal may have lost at 300 K. Another order, even of nearly the same energy, can halve or double a heavy mass.", "The remaining notes are on the crystal's structure and ground state.", "A non-collinear magnetic order, of which none was calculated, may be lower.", "r²SCAN can choose the wrong magnetic order, or give one to a crystal that really has none."], "caution": "The crystal's structure or ground state is in some doubt; see the notes after the results.", "values": {"electron_mass_mₑ": 0.69, "electron_masses_by_direction_mₑ": {"at 26° from a": 0.54, "at 11° from [1−11]": 0.57, "at 16° from [111]": 1.4}, "electron_density_of_states_mass_mₑ": 0.91, "effective_density_of_conduction_states_at_300_K_per_cm3": 2.2e+19, "distance_to_the_next_conduction_band_of_its_spin_eV": 0.07, "hole_mass_mₑ": 2.2, "hole_masses_by_direction_mₑ": {"at 11° from [1−10]": 1.3, "at 6° from c": 2.1, "at 28° from the normal to the bc plane": 7.2}, "hole_density_of_states_mass_mₑ": 2.5, "effective_density_of_valence_states_at_300_K_per_cm3": 9.9e+19, "distance_to_the_next_valence_band_of_its_spin_eV": 0.12}, "structure": {"cell": {"a": 3.862, "b": 10.185, "c": 12.117, "alpha": 93.62, "beta": 98.57, "gamma": 100.64}, "sites": [["Gd", "2i", 0.1138, 0.3468, 0.8625], ["Mn", "1a", 0, 0, 0], ["Mn", "2i", 0.2226, 0.9935, 0.3819], ["Sb", "2i", 0.2822, 0.7343, 0.8205], ["Sb", "2i", 0.4873, 0.3355, 0.5529], ["S", "2i", 0.0819, 0.4714, 0.6542], ["S", "2i", 0.1379, 0.0859, 0.1962], ["S", "2i", 0.1863, 0.8616, 0.544], ["S", "2i", 0.2685, 0.4446, 0.1008], ["S", "2i", 0.4173, 0.8174, 0.0249], ["S", "2i", 0.479, 0.198, 0.7136]], "relaxed_in": "r²SCAN", "starting_structure": "a measured one from the Crystallography Open Database"}, "ground_state": {"method": "r²SCAN", "program": "dft", "energy_above_hull_meV_per_atom": 14, "magnetic_order": "antiferromagnetic"}, "notes_on_the_results": {"notes": ["The magnetic cell is twice as large as the crystal's primitive cell. That folds the bands, so the next band can be the same one, brought from another wavevector.", "The remaining notes are on the crystal's structure and ground state.", "The crystal's relaxation began in space group C2/m with 21 atoms in the primitive cell, and didn't keep that symmetry.", "Without a U, the gap in r²SCAN of a compound with moments on an open d shell can be several times too narrow."]}, "run_times": {"this_property": ["r²SCAN single point with band energies, 8 runs (42 atoms, 48 k-points, spin-polarised): from 43 s (bands at 2 k-points) to 5.6 min (bands at 266 k-points) on 16 vCPUs (AMD EPYC), summing to 31 min.", "BoltzTraP2, band interpolation and Boltzmann transport (42 atoms, 16 bands, 506 irreducible k-points): 5 s on 4 vCPUs (Intel Xeon).", "Together these used 8.3 vCPU-hours."]}}